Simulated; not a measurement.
{"formula": "Ba2MgAu4Ge3", "space_group": "P-4m2", "property": "optical response and colour of a metal", "method": {"name": "r²SCAN", "program": "dft", "known_error": "In our tests on 21 metals, its reflectance near 633 nm missed the measured one by 4 percentage points in the median, but by 19 to 28 in copper, TiN and AuAl₂, and in an earlier test by 38 in VN."}, "notes": ["The spectrum is that of independent particles, without local fields or spin–orbit coupling. The free electrons' damping isn't calculated, but taken as 0.1 eV. The transitions between bands are smeared by 0.1 eV, and their lifetimes, which would smooth peaks and dips, are left out.", "A reflectance is a flat surface's at normal incidence, and the colour is that of its mirror reflection in daylight. They and ε are means over polarisations. The film is free-standing and has that mean ε, and the sunlight is AM1.5G. The sphere is far smaller than the wavelength, and a value for a range is a mean over photon energy. The dip is the lowest clear local minimum from 390 to 750 nm, and its place is only rough.", "r²SCAN puts the filled d bands of Au too high, so any transitions from them begin too low, in a true metal by some tenths of an eV.", "The lowest plasmon is taken as the first energy at which ε₁ rises through zero with an ε₂ under 2, or under 5 if that zero is sharp. The strongest peak of energy loss can lie far higher. Over 8 eV ε₁ often grazes zero, so the plasmon can be many eV wide, and another zero could have counted. Its energy hasn't been tested against measurement."], "values": {"unscreened_plasma_energy_of_free_electrons_eV": 4.04, "least_unscreened_plasma_energy_over_polarisations_eV": 3.41, "polarisation_of_plasmon_and_onset": "across c", "lowest_plasmon_eV": 11.52, "interband_onset_eV": null, "reflectance_percent": {"450 nm": 48, "550 nm": 56, "633 nm": 51, "650 nm": 50}, "permittivity_at_633_nm": {"ε1": 2.2, "ε2": 18}, "dip_in_reflectance": {"wavelength_nm": 440, "reflectance_percent": 47}, "interband_ε2": {"0.5 eV": 53, "0.75 eV": 32, "1 eV": 24, "1.25 eV": 17, "1.5 eV": 17, "2 eV": 19, "3 eV": 12, "5 eV": 6.0}, "colour_CIELAB": {"L*": 79, "a*": -4, "b*": 5, "C*": 7}, "sunlight_absorbed_by_an_opaque_piece_percent": 43, "daylight_through_a_10_nm_film_percent": 25, "width_of_hyperbolic_range_eV": 0.0, "absorption_of_a_small_sphere_in_water_um2_per_um3": {"400 to 700 nm": 19, "700 to 1350 nm": 7.2}, "mean_interband_ε2_from_800_to_2500_nm": 26}, "structure": {"cell": {"a": 4.609, "c": 10.861}, "sites": [["Ba", "2g", 0, 0.5, 0.2584], ["Mg", "1a", 0, 0, 0], ["Au", "1c", 0.5, 0.5, 0.5], ["Au", "1d", 0, 0, 0.5], ["Au", "2g", 0, 0.5, 0.8702], ["Ge", "1b", 0.5, 0.5, 0], ["Ge", "2g", 0, 0.5, 0.6255]], "relaxed_in": "r²SCAN", "starting_structure": "a calculated one from the Alexandria database"}, "ground_state": {"method": "r²SCAN", "program": "dft", "energy_above_hull_meV_per_atom": 41, "magnetic_order": "none"}, "notes_on_the_results": {"notes": ["The free electrons' plasma energy is 4.04 eV (4.3 across c and 3.4 along c). The plasmon is given for light polarised across c, where the crystal conducts best. That polarisation's ε₁ first rises through zero at 1.30 eV, but with an ε₂ of 16 that is too damped to count as a plasmon. The lowest zero that is sharp, or has little loss, is the plasmon at 11.52 eV.", "For light polarised across c, the ε₂ of the transitions between bands is already over 1 at 0.3 eV, the lowest energy that is looked at, so no onset is given. A clear window, in which it stays under 1 just above the plasmon, is looked for only where the plasmon lies under 5 eV.", "At 633 nm, by axis, ε is 4.1 + 19i across c and −1.7 + 18i along c. Depending on the polarisation, it reflects 50% across c and 53% along c, a contrast of 4 points by the unrounded values.", "The absorption of a small sphere of it in water has no strong, clear peak between 0.5 and 5 eV, but rises to 59 μm² per μm³ by 5 eV. The sphere's plasmon needs ε₁ near −3.5 and a small ε₂.", "From 1.30 eV to 2.23 eV, ε₁ is negative for one polarisation and positive for another, and that is the widest of several such stretches. But to count as hyperbolic it has to be larger in size than ε₂ in both, and no such range is 0.05 eV wide. Within that stretch it comes nearest at 1.48 eV, where ε is 3.7 + 18i across c and −8.4 + 16i along c."]}, "run_times": {"this_property": ["r²SCAN single point with independent-particle optics (10 atoms, 256 k-points, 128-point k-mesh for the optics, 151 bands, k·p interpolation between the k-points): 1.8 min on 4 vCPUs (AMD EPYC)."]}}